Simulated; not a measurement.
{"material": "amorphous InGaZnO₄", "defect": "Ce in place of In", "method": "These results are calculated by density functional theory, in the hybrid HSE06 unless a key names another functional. The film is modelled by 6 periodic cells, with no surface, which were chosen from 8 for a low energy and a wide gap. First the learned potential PET-MAD-S 1.6 quenched them from the melt at about 60 K/ps, with springs to keep hot anions from pairing. r²SCAN then aged each by keeping whichever of over 100 local disturbances lowered it, and r²SCAN+rVV10 relaxed it to zero stress. Plain r²SCAN then relaxed its atoms once more. Each site is a random In atom of a cell. The film only relaxes about the defect, and isn't melted or annealed with it, so an impurity that was there during growth may be bonded otherwise. Our plane-wave PAW DFT code relaxed each charge at fixed volume and spin, first in r²SCAN (500 eV) from distorted starts and from the neighbouring charges' structures, and then in HSE06 (450 eV) from the best of those, at the k-point (¼, ¼, ¼), with Γ too for the band edges. Spin–orbit coupling and zero-point motion are left out. Charged cells have Kumagai and Oba's correction, and vertical levels that of Gake et al., both in our own code, with the film's dielectric constants from perturbation theory in r²SCAN, at Γ in one to three of its cells.", "known_error": "In our tests, mostly on vacancies, H and main-group guests in oxides and nitrides, a site's thermodynamic level in HSE06 moved by 0.05 eV in VASP at the same structures (root mean square), by 0.2 in a cell four times as large, and by 0.2 with 60% more starts, which moved a mean of six sites by 0.1. Most hardly moved, and a few by 1 eV or more. Those starts moved HSE06's vertical levels by 0.4 eV, and formation energies in both HSE06 and r²SCAN by 0.2, apart from two sites in Si₃N₄. Where we compared them, HSE06's gaps of such cells lay from about 1.5 eV under measured ones (SiO₂ and AlN) to about 1 over (Nb₂O₅), so whether a level near an edge is in a real film's gap isn't settled.", "check_against_measurements": "In HSE06, eleven vertical levels in amorphous oxides were 0.9 eV from measured absorption, photoemission and detrapping energies (root mean square), which misses our bar of 0.6, though an absorption also has the attraction that these leave out. The error in a change was 1.2 eV, against 2.1 for predicting none. HSE06's thermodynamic levels in two silicate glasses failed against redox potentials in melts: under 80% of pairs were in order, and changes were worse than predicting none. A melt compensates each charge and these cells don't, and the errors follow the defect's charge, by about 1 eV for each unit.", "definitions": "A level is the Fermi level at which two relaxed charges are equal in energy, whatever barrier lies between them. A vertical level keeps the atoms of its first charge, and has no attraction between electron and hole. Each method's edges are its own highest filled and lowest empty levels of the same cell with nothing added. They can be tail states, and they and the film's own traps can lie on the miscoordinated atoms that a fast quench leaves. U is the level at which a charge gains an electron less that at which it loses one. It is given only at sites where every carrier is on or beside the defect, and the spin on the Ce changes in both steps with no bond between anions made or broken, so its mean needn't be the difference of the mean levels. A carrier counts as spread if under about half of it lies in a sphere of 15 atoms' volume. So small a cell can't hold a shallow, hydrogen-like state. A state with no unpaired electron is spin-restricted. Each method has its own state of each charge, which is the lowest that it found, except that one with a spread carrier has to be 0.7 eV lower to count, and one with a carrier trapped elsewhere 0.5 eV. Charges that weren't tried can be lower, as the film itself can trap further carriers. A bond is any contact within 0.45 Å of the covalent radii's sum that no third atom bridges at over 80°. Formation energies have the Fermi level at the method's own valence edge, and exchange atoms with fcc Ce and tetragonal In. They leave out what the glass itself gained, where undoing the defect shows a gain. If the Ce held all the change, its formal valence would be the charge plus 3. An atom's spin or share is that in its Voronoi cell.", "charges_tried": ["+1", "0", "−1"], "site": "5 of 6", "place_angstrom": [4.04, 1.18, 6.01], "bonds_of_the_In_that_was_there_in_r2scan": "O at 2.08, O at 2.14, O at 2.21, O at 2.22, O at 2.23, O at 2.25 Å", "the_host_cells_atoms_by_number_of_bonds_in_r2scan": {"Ga": {"4": 8, "5": 6, "6": 1}, "In": {"5": 9, "6": 6}, "O": {"3": 26, "4": 33, "5": 1}, "Zn": {"4": 9, "5": 6}}, "structure_before_relaxing_made_from_the_r2scan_host": {"lattice_angstrom": [[10.6, -0.059, 0.395], [-0.066, 11.175, 0.141], [0.393, 0.138, 10.858]], "positions_angstrom": {"Ga1": [1.38, 1.58, 4.5], "Ga2": [7.53, 7.0, 7.79], "Ga3": [9.62, 3.79, 11.62], "Ga4": [6.83, 8.03, 1.94], "Ga5": [9.24, 5.79, 5.77], "Ga6": [1.79, 3.6, 10.09], "Ga7": [7.7, 9.01, 9.91], "Ga8": [8.9, 9.95, 2.84], "Ga9": [10.63, 9.94, 10.48], "Ga10": [6.16, 10.02, 4.34], "Ga11": [10.18, 0.3, 7.82], "Ga12": [4.55, 5.73, 8.02], "Ga13": [0.6, 0.94, 1.08], "Ga14": [3.79, 7.86, 2.95], "Ga15": [2.96, 10.73, 3.1], "In16": [4.74, 8.88, 8.29], "In17": [5.61, 6.95, 5.17], "In18": [6.97, 5.19, 2.85], "In19": [2.23, 6.42, 6.03], "In20": [8.05, 1.34, 9.71], "In21": [6.56, 4.03, 5.97], "In22": [4.73, 2.64, 8.94], "In23": [10.04, 5.07, 8.82], "In24": [2.7, 0.05, 8.93], "In25": [8.59, 1.82, 3.44], "In26": [10.65, 8.45, 7.77], "In27": [0.81, 7.82, 3.64], "In28": [9.82, 7.12, 0.9], "In29": [0.23, 4.5, 3.02], "O30": [0.6, 2.84, 11.37], "O31": [8.21, 6.08, 9.19], "O32": [2.21, 4.14, 2.46], "O33": [0.51, 6.43, 2.05], "O34": [2.48, 11.25, 4.87], "O35": [0.88, 3.6, 8.49], "O36": [1.32, 8.24, 10.39], "O37": [10.33, 5.34, 10.89], "O38": [8.12, 6.76, 2.06], "O39": [5.58, 7.15, 3.04], "O40": [2.74, 2.77, 5.14], "O41": [0.54, 1.57, 6.31], "O42": [2.83, 6.67, 3.99], "O43": [5.39, 4.55, 9.18], "O44": [3.86, 10.44, 7.25], "O45": [8.47, 1.33, 7.61], "O46": [1.84, 1.09, 2.49], "O47": [6.68, 8.7, 5.5], "O48": [3.15, 2.37, 10.46], "O49": [8.86, 3.96, 2.55], "O50": [7.97, 11.05, 4.67], "O51": [1.2, -0.35, -0.07], "O52": [6.78, 8.56, 8.34], "O53": [3.13, 1.77, 7.86], "O54": [9.65, 8.81, 4.06], "O55": [5.58, 0.54, 4.77], "O56": [8.51, 3.34, 10.25], "O57": [6.19, 5.92, 7.02], "O58": [2.16, 9.14, 2.52], "O59": [5.65, 2.38, 6.96], "O60": [4.06, 10.01, 10.06], "O61": [4.07, 7.58, 6.56], "O62": [4.29, 9.35, 4.07], "O63": [10.51, 2.56, 4.36], "O64": [3.48, 7.29, 1.2], "O65": [7.12, 10.67, 10.28], "O66": [7.86, 2.65, 5.19], "O67": [10.95, 5.73, 5.14], "O68": [5.98, 4.92, 0.96], "O69": [9.68, 0.44, 2.34], "O70": [9.35, 9.18, 1.2], "O71": [4.34, 11.2, 1.99], "O72": [1.4, 8.38, 5.66], "O73": [4.21, 7.08, 9.25], "O74": [0.95, 6.62, 7.83], "O75": [9.0, 7.33, 6.73], "O76": [7.11, 1.85, 1.99], "O77": [5.32, 4.84, 4.45], "O78": [6.61, 8.07, 11.09], "O79": [1.01, 10.21, 8.31], "O80": [9.51, 10.02, 7.08], "O81": [9.87, 11.61, 9.85], "O82": [7.02, 9.69, 2.68], "O83": [9.47, 8.56, 9.65], "O84": [2.6, 5.19, 10.42], "O85": [4.55, 2.83, 2.53], "O86": [6.02, 1.85, 10.33], "O87": [9.13, 4.42, 7.02], "O88": [7.72, 5.6, 4.8], "O89": [3.25, 4.88, 7.04], "Zn90": [2.38, 8.95, 0.52], "Zn91": [7.26, 0.97, 6.08], "Zn92": [7.14, 4.77, 10.0], "Zn93": [3.66, 4.05, 3.83], "Zn94": [3.07, 9.4, 5.75], "Zn95": [8.57, 9.28, 5.63], "Zn96": [1.99, 3.18, 6.99], "Zn97": [5.28, 6.62, 10.97], "Zn98": [5.12, -0.26, 0.12], "Zn99": [5.55, 1.21, 2.92], "Zn100": [2.28, 5.76, 1.36], "Zn101": [5.82, 2.95, 1.01], "Zn102": [2.97, 2.49, 1.53], "Zn103": [9.54, 2.65, 6.36], "Zn104": [2.14, 6.77, 9.43], "Ce105": [4.04, 1.18, 6.01]}}, "gap_in_hse06_ev": 2.5, "gap_in_r2scan_ev": 1.34, "levels": [{"charges": "+1/0", "above_valence_edge_in_hse06_ev": 2.02, "below_conduction_edge_in_hse06_ev": 0.49, "above_valence_edge_in_r2scan_ev": 1.56}, {"charges": "0/−1", "above_valence_edge_in_hse06_ev": null, "below_conduction_edge_in_hse06_ev": null, "notes_on_hse06": ["Here there is no value, as a carrier is spread over the cell at charge −1."]}], "vertical_levels": [{"from_charge": "+1", "to_charge": "0", "above_valence_edge_in_hse06_ev": 3.21, "below_conduction_edge_in_hse06_ev": -0.71, "notes_on_hse06": ["Here it lies within the conduction band."]}, {"from_charge": "0", "to_charge": "+1", "above_valence_edge_in_hse06_ev": 0.74, "below_conduction_edge_in_hse06_ev": 1.77}], "states_in_hse06": [{"charge": "+1", "unpaired_electrons": 0, "lowest_of_the_charges_tried_at_fermi_levels": "below 2.02 eV", "formation_energy_in_r2scan_ev": -5.8, "correction_included_in_hse06_ev": 0.25, "bonds_of_the_added_Ce": "O at 2.08, O at 2.21, O at 2.21, O at 2.27, O at 2.31, O at 2.40 Å", "unpaired_electrons_tried_in_either_method": [0], "starts": {"HSE06": 1, "r²SCAN": 7}, "largest_force_ev_per_angstrom": 0.017, "relaxed_positions_of_atoms_that_moved_over_0.15_angstrom": {"In21": [6.71, 4.0, 5.97], "In22": [4.72, 2.75, 9.05], "O43": [5.37, 4.67, 9.3], "O45": [8.61, 1.4, 7.74], "O50": [7.96, 10.89, 4.63], "O55": [5.54, 0.46, 4.6], "O59": [5.56, 2.62, 7.04], "O66": [7.9, 2.44, 5.29], "O80": [9.48, 10.15, 7.01], "O88": [7.83, 5.47, 4.81], "Zn91": [7.97, 0.57, 6.16], "Zn95": [8.59, 9.09, 5.59], "Zn99": [5.57, 1.09, 2.75], "Ce105": [4.2, 1.22, 5.99]}}, {"charge": "0", "unpaired_electrons": 1, "carriers": "on or beside the defect", "lowest_of_the_charges_tried_at_fermi_levels": "above 2.02 eV", "formation_energy_in_r2scan_ev": -4.24, "bonds_of_the_added_Ce": "O at 2.28, O at 2.31, O at 2.35, O at 2.39, O at 2.40, O at 2.50 Å", "atoms_with_most_spin": [{"atom": "Ce105", "spin": 0.99}], "unpaired_electrons_tried_in_either_method": [1], "starts": {"HSE06": 1, "r²SCAN": 8}, "largest_force_ev_per_angstrom": 0.048, "relaxed_positions_of_atoms_that_moved_over_0.15_angstrom": {"Ga10": [6.03, 9.77, 4.29], "In21": [6.75, 4.04, 6.04], "In22": [4.7, 2.81, 9.09], "O40": [2.62, 2.88, 5.14], "O43": [5.33, 4.76, 9.39], "O48": [3.17, 2.48, 10.57], "O50": [8.45, 11.05, 4.54], "O53": [3.16, 1.82, 8.0], "O55": [5.89, 0.32, 4.76], "O59": [5.65, 2.71, 7.17], "O69": [9.65, 0.47, 2.13], "O85": [4.56, 2.66, 2.71], "Zn91": [7.62, 0.7, 5.93], "Zn99": [5.67, 1.03, 2.9], "Ce105": [4.25, 1.33, 5.97]}}, {"charge": "−1", "unpaired_electrons": 2, "carriers": "some spread over the cell", "bonds_of_the_added_Ce": "O at 2.28, O at 2.31, O at 2.35, O at 2.39, O at 2.39, O at 2.51 Å", "atoms_with_most_spin": [{"atom": "Ce105", "spin": 1.0}], "unpaired_electrons_tried_in_either_method": [2], "starts": {"HSE06": 2, "r²SCAN": 10}, "largest_force_ev_per_angstrom": 0.018, "relaxed_positions_of_atoms_that_moved_over_0.15_angstrom": {"Ga10": [6.02, 9.77, 4.28], "In21": [6.73, 4.04, 6.03], "In22": [4.71, 2.8, 9.08], "O40": [2.62, 2.88, 5.13], "O43": [5.33, 4.76, 9.39], "O48": [3.17, 2.48, 10.56], "O50": [8.45, 11.06, 4.53], "O55": [5.89, 0.32, 4.76], "O59": [5.67, 2.69, 7.17], "O69": [9.65, 0.48, 2.12], "O85": [4.55, 2.66, 2.71], "Zn91": [7.61, 0.7, 5.93], "Zn99": [5.67, 1.03, 2.89], "Ce105": [4.24, 1.33, 5.97]}}]}